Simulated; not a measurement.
{"material": "amorphous Sc₀.₉Si₀.₁O₁.₅₅ on SiGe₃", "family": "amorphous insulators on silicon, germanium and other cubic channels", "design": {"channel": "SiGe3", "host": "Sc", "guest": "Si", "share": 0.1, "nitrogen": 0}, "what": "one cell of amorphous Sc₀.₉Si₀.₁O₁.₅₅", "formula": "Sc38O65Si4", "method": "Quenched from the melt with the learned potential PET-MAD, which also gave the vibrations, and relaxed with its cell in r²SCAN (our DFT code). The gap with vibrations is from one snapshot, so its difference from the gap at rest is noisy. A gap is at Γ. It passes over one filled level for every 20 anions, and up to as many empty ones that are spread over fewer than ten atoms. Our DFT code is version 0.2.0, and VASP is version 6.6.1, in our patched build r10. PET-MAD gives forces in two ways, as the gradient of its energy and by a quicker direct prediction, which needn't agree with it. This cell was quenched with the gradient, and the glasses in the method's own check against measurements with the direct forces. The optical permittivity is from r²SCAN in VASP.", "check_against_measurements": {"summary": "This method failed its check, against internal photoemission from one group on 12 channels and photoemission from seven groups on silicon. Between channels, a change in the insulator's conduction edge over the channel's valence edge was 0.68 eV off (root mean square), where 0.5 was allowed and predicting no change gives 0.70. A change of insulator was 0.69 eV off for electrons, against 0.64, and 0.87 for holes, against 0.92. Without silica, both were about twice as far off as predicting no change. Against internal photoemission, the conduction edges of insulators other than silica lay 0.5 eV too low on silicon, on average, and 0.5 eV too high on germanium. Barriers for holes were 0.7 eV too high on average, and Al₂O₃'s and HfO₂'s on silicon 0.9 to 2.3 eV too high. Nine of the alloy channels weren't compared, SiGe among them. The channel's gap, which the barrier for electrons subtracts, is unchecked, as are the density, the permittivity and the bonds.", "properties": {}}, "caveats": ["By our own rule, a cell is partly crystallised if its cations' strongest Bragg peak is over half a perfect crystal's. Glassy ones have 0.15 to 0.4 of it, and some lie between.", "The hybrid's gaps of these glasses can miss those of real films by about 2 eV either way. Silica's is 9.9 eV against a measured 8.9 (Afanas'ev and Stesmans, 2000)."], "quench_ps": 14.1, "partly_crystallised": false, "density_g_cm3": 3.591, "optical_permittivity_zz": 3.906, "gap_ev": {"r2scan": 4.342, "hse06": 5.529, "dielectric_dependent_pbe0": 6.349, "dielectric_dependent_pbe0_with_vibrations": 6.063}, "cations": {"Sc": {"anions_around": 5.842, "median_bond_angstrom": 2.113}, "Si": {"anions_around": 4.0, "median_bond_angstrom": 1.626}}, "largest_force_left_ev_angstrom": 0.015, "structure_from_learned_potential": {"lattice_angstrom": [[11.003, 0.0, 0.0], [0.0, 11.003, 0.0], [0.0, 0.0, 11.003]], "sites_fractional": [["O", 0.8815, 0.0879, 0.3685], ["Si", 0.927, 0.49, 0.4215], ["O", 0.9305, 0.4613, 0.0908], ["O", 0.4104, 0.6336, 0.9619], ["O", 0.7686, 0.3939, 0.8579], ["O", 0.4433, 0.7383, 0.2147], ["Sc", 0.6059, 0.6009, 0.6364], ["Sc", 0.3923, 0.3323, 0.2683], ["Sc", 0.3514, 0.1403, 0.0504], ["Sc", 0.0695, 0.6937, 0.3512], ["Sc", 0.1917, 0.9158, 0.1177], ["Sc", 0.0518, 0.8141, 0.8325], ["Sc", 0.7995, 0.5498, 0.1789], ["O", 0.4639, 0.4672, 0.6237], ["O", 0.2474, 0.8453, 0.8143], ["O", 0.2162, 0.2122, 0.75], ["Sc", 0.312, 0.6479, 0.1176], ["O", 0.6287, 0.5442, 0.0983], ["O", 0.624, 0.0839, 0.1386], ["Sc", 0.8418, 0.2601, 0.3299], ["O", 0.2073, 0.9207, 0.4569], ["O", 0.433, 0.2183, 0.5985], ["Sc", 0.5705, 0.8408, 0.5128], ["Sc", 0.6934, 0.8352, 0.7613], ["O", 0.6714, 0.6381, 0.7997], ["O", 0.4388, 0.1651, 0.3435], ["O", 0.5148, 0.7763, 0.687], ["O", 0.8082, 0.4623, 0.3405], ["O", 0.5161, 0.4302, 0.3791], ["Sc", 0.1319, 0.5606, 0.7202], ["Sc", 0.3412, 0.5355, 0.501], ["Sc", 0.9055, 0.7779, 0.5786], ["O", 0.6732, 0.216, 0.958], ["Sc", 0.3914, 0.7321, 0.8104], ["O", 0.5135, 0.3741, 0.8584], ["O", 0.4369, 0.9332, 0.421], ["O", 0.496, 0.2861, 0.1025], ["O", 0.694, 0.6952, 0.2533], ["Sc", 0.6692, 0.7401, 0.049], ["O", 0.2015, 0.7645, 0.2274], ["Si", 0.9219, 0.049, 0.7387], ["O", 0.0471, 0.2937, 0.9889], ["Sc", 0.3255, 0.0812, 0.4874], ["Sc", 0.8467, 0.5889, 0.8336], ["O", 0.3676, 0.9914, 0.1568], ["O", 0.6275, 0.9826, 0.6288], ["Si", 0.6447, 0.311, 0.8409], ["O", 0.9311, 0.1978, 0.7356], ["Sc", 0.05, 0.0144, 0.403], ["O", 0.7784, 0.877, 0.1152], ["O", 0.161, 0.1589, 0.4608], ["Sc", 0.5104, 0.0164, 0.2745], ["O", 0.9606, 0.8407, 0.4074], ["O", 0.8706, 0.769, 0.7637], ["Sc", 0.5002, 0.0908, 0.7119], ["O", 0.823, 0.654, 0.0037], ["O", 0.0518, 0.4953, 0.339], ["O", 0.2987, 0.6473, 0.6813], ["O", 0.9397, 0.613, 0.4976], ["O", 0.053, 0.997, 0.7828], ["O", 0.2704, 0.4127, 0.3677], ["Sc", 0.242, 0.0417, 0.8099], ["O", 0.6285, 0.87, 0.9281], ["O", 0.4804, 0.6763, 0.4504], ["O", 0.8872, 0.1272, 0.0518], ["O", 0.1586, 0.5597, 0.0968], ["O", 0.6522, 0.2348, 0.7171], ["Sc", 0.3353, 0.7959, 0.354], ["Sc", 0.4907, 0.4757, 0.0139], ["Sc", 0.3385, 0.3535, 0.7197], ["Sc", 0.752, 0.01, 0.0007], ["O", 0.7372, 0.301, 0.1676], ["O", 0.1928, 0.0635, 0.9976], ["Sc", 0.8364, 0.3415, 0.6546], ["Sc", 0.0832, 0.3114, 0.8137], ["O", 0.088, 0.0071, 0.2258], ["Sc", 0.1054, 0.4016, 0.1577], ["O", 0.01, 0.269, 0.2496], ["Sc", 0.5392, 0.5958, 0.284], ["O", 0.811, 0.0011, 0.8247], ["O", 0.9424, 0.3578, 0.4927], ["O", 0.8981, 0.9895, 0.6023], ["Sc", 0.1331, 0.3354, 0.4491], ["Si", 0.6289, 0.2249, 0.1033], ["O", 0.4012, 0.5015, 0.1727], ["Sc", 0.754, 0.0533, 0.496], ["O", 0.9684, 0.4476, 0.7322], ["O", 0.7182, 0.2295, 0.4739], ["O", 0.0354, 0.6306, 0.8685], ["O", 0.0779, 0.7527, 0.6522], ["O", 0.0748, 0.8223, 0.0136], ["O", 0.3432, 0.9962, 0.653], ["O", 0.7083, 0.4556, 0.5984], ["Sc", 0.864, 0.3076, 0.0126], ["O", 0.208, 0.4279, 0.5926], ["O", 0.2312, 0.6806, 0.4538], ["O", 0.9338, 0.6842, 0.2243], ["Sc", 0.237, 0.816, 0.6092], ["Sc", 0.0115, 0.6559, 0.0534], ["Sc", 0.0593, 0.1475, 0.1129], ["O", 0.2178, 0.4391, 0.8275], ["O", 0.6736, 0.9361, 0.3766], ["O", 0.2469, 0.2658, 0.1456], ["Sc", 0.5726, 0.3366, 0.5284], ["O", 0.4129, 0.1033, 0.8756], ["O", 0.7213, 0.7469, 0.5681], ["Sc", 0.8119, 0.8303, 0.283]]}, "structure_after_r2scan": {"lattice_angstrom": [[10.881, -0.261, -0.156], [-0.261, 10.996, -0.154], [-0.156, -0.154, 11.067]], "sites_fractional": [["O", 0.8878, 0.0954, 0.3795], ["Si", 0.9361, 0.4919, 0.4188], ["O", 0.9339, 0.46, 0.0997], ["O", 0.4339, 0.6468, 0.9666], ["O", 0.7711, 0.3984, 0.8652], ["O", 0.447, 0.7407, 0.2275], ["Sc", 0.6015, 0.6028, 0.6367], ["Sc", 0.3944, 0.3302, 0.2696], ["Sc", 0.3542, 0.1363, 0.0532], ["Sc", 0.0648, 0.7047, 0.352], ["Sc", 0.1862, 0.9158, 0.1197], ["Sc", 0.0526, 0.8136, 0.8332], ["Sc", 0.7963, 0.5503, 0.1798], ["O", 0.4633, 0.4653, 0.6164], ["O", 0.2541, 0.8494, 0.8209], ["O", 0.2144, 0.2128, 0.7518], ["Sc", 0.3207, 0.6549, 0.1149], ["O", 0.6238, 0.547, 0.0964], ["O", 0.6168, 0.0849, 0.134], ["Sc", 0.8464, 0.262, 0.3288], ["O", 0.2044, 0.918, 0.4541], ["O", 0.4339, 0.2157, 0.5978], ["Sc", 0.5725, 0.8377, 0.5065], ["Sc", 0.6963, 0.8472, 0.7501], ["O", 0.6623, 0.6453, 0.8093], ["O", 0.4428, 0.1632, 0.3413], ["O", 0.5141, 0.7806, 0.6783], ["O", 0.8172, 0.4554, 0.335], ["O", 0.5334, 0.4227, 0.371], ["Sc", 0.1355, 0.5595, 0.7238], ["Sc", 0.3312, 0.543, 0.51], ["Sc", 0.906, 0.7795, 0.5783], ["O", 0.6678, 0.2188, 0.956], ["Sc", 0.4074, 0.751, 0.8174], ["O", 0.5123, 0.3755, 0.856], ["O", 0.4385, 0.9348, 0.423], ["O", 0.4952, 0.2874, 0.102], ["O", 0.7043, 0.6744, 0.2928], ["Sc", 0.6555, 0.7134, 0.9948], ["O", 0.2002, 0.7638, 0.2253], ["Si", 0.9174, 0.047, 0.7463], ["O", 0.0473, 0.2947, 0.9909], ["Sc", 0.33, 0.0804, 0.4861], ["Sc", 0.8463, 0.5845, 0.8232], ["O", 0.3667, 0.9856, 0.1547], ["O", 0.6267, 0.9872, 0.6244], ["Si", 0.6441, 0.315, 0.8424], ["O", 0.926, 0.1954, 0.7375], ["Sc", 0.0526, 0.0152, 0.3984], ["O", 0.7488, 0.8545, 0.1052], ["O", 0.169, 0.1591, 0.459], ["Sc", 0.5115, 0.011, 0.2736], ["O", 0.9524, 0.8446, 0.4069], ["O", 0.8711, 0.769, 0.763], ["Sc", 0.5025, 0.0915, 0.7134], ["O", 0.8237, 0.6394, 0.9943], ["O", 0.0598, 0.5063, 0.3374], ["O", 0.3028, 0.6519, 0.6867], ["O", 0.9424, 0.6172, 0.4945], ["O", 0.0489, 0.9981, 0.79], ["O", 0.2783, 0.4129, 0.3725], ["Sc", 0.242, 0.0441, 0.8117], ["O", 0.6065, 0.8679, 0.9068], ["O", 0.4771, 0.67, 0.4552], ["O", 0.8811, 0.1251, 0.059], ["O", 0.1642, 0.5608, 0.0845], ["O", 0.6507, 0.2372, 0.7185], ["Sc", 0.3317, 0.7939, 0.3569], ["Sc", 0.4795, 0.471, 0.0146], ["Sc", 0.3374, 0.3529, 0.7156], ["Sc", 0.7406, 0.9996, 0.0072], ["O", 0.7398, 0.3018, 0.1669], ["O", 0.191, 0.0619, 0.9991], ["Sc", 0.8349, 0.3357, 0.6453], ["Sc", 0.083, 0.3113, 0.8157], ["O", 0.0833, 0.0091, 0.2234], ["Sc", 0.1107, 0.4091, 0.1598], ["O", 0.02, 0.2726, 0.2573], ["Sc", 0.5389, 0.5935, 0.2904], ["O", 0.8058, 0.0005, 0.8322], ["O", 0.9498, 0.3626, 0.4901], ["O", 0.8872, 0.9817, 0.6117], ["Sc", 0.1334, 0.3305, 0.4404], ["Si", 0.6269, 0.2259, 0.0996], ["O", 0.3946, 0.5017, 0.171], ["Sc", 0.7572, 0.0559, 0.4979], ["O", 0.9717, 0.4417, 0.7305], ["O", 0.7273, 0.2354, 0.4847], ["O", 0.0347, 0.6293, 0.8644], ["O", 0.0799, 0.7566, 0.654], ["O", 0.067, 0.8212, 0.0133], ["O", 0.3401, 0.9967, 0.6541], ["O", 0.7121, 0.4617, 0.6126], ["Sc", 0.8642, 0.3062, 0.0138], ["O", 0.2035, 0.4279, 0.5935], ["O", 0.2276, 0.6846, 0.4587], ["O", 0.9326, 0.6899, 0.217], ["Sc", 0.2424, 0.8176, 0.6126], ["Sc", 0.0111, 0.6502, 0.0501], ["Sc", 0.0634, 0.1505, 0.1127], ["O", 0.2257, 0.4419, 0.8279], ["O", 0.6747, 0.9355, 0.3728], ["O", 0.2471, 0.2625, 0.1466], ["Sc", 0.5724, 0.3363, 0.5249], ["O", 0.4145, 0.1052, 0.8782], ["O", 0.7189, 0.7479, 0.5733], ["Sc", 0.8031, 0.8233, 0.2762]]}, "run_times": ["r²SCAN and HSE06 on the channel's crystal in our DFT code (8 atoms): 227 s on 16 vCPUs (AMD EPYC).", "melt and quench of the insulator on the channel with PET-MAD, 10 runs (234 atoms): 525 to 1,523 s each on 16 vCPUs (AMD EPYC, Intel Xeon).", "r²SCAN relaxation of the stack in our DFT code, 10 runs (234 atoms): 217 to 832 s each on 16 vCPUs (AMD EPYC, Intel Xeon).", "melt, quench and vibrations of the glass with PET-MAD, on its energy's gradient, 6 runs (107 atoms): 3,267 to 3,553 s each on 4 vCPUs (AMD EPYC).", "r²SCAN relaxation of the glass in our DFT code, 6 runs (107 atoms): 120 to 359 s each on 16 vCPUs (AMD EPYC, Intel Xeon).", "levels of the glass in our DFT code, once with HSE06 and twice with dielectric-dependent PBE0, 6 runs (107 atoms): 250 to 1,252 s each on 16 vCPUs (AMD EPYC, Intel Xeon)."]}